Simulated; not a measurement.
{"formula": "Y3GaS6", "space_group": "Cmc2_1", "property": "point defect", "of": {"defect": "interstitial H"}, "method": {"name": "HSE06 supercell at one k-point, with the atoms held where r²SCAN left them after a search in PBEsol, and corrected for its size", "program": "VASP 6.6.1, with our DFT code for the band gap and the permittivities, and pydefect 0.10.1 for the correction", "known_error": "Hydrogen's levels were 0.09 eV from measured ones on average in eight semiconductors, though in wide gaps it came out deep where a shallow state is also seen."}, "notes": ["Charges from +1 to −1 were calculated, in a supercell of 60 atoms whose images lie 10.7 Å apart. There, at one mean-value k-point, away from Γ, VASP relaxed eleven defect structures with PBEsol, and then, with r²SCAN, the best at each charge that the defect held. A relaxation stops, often at its first step in the second functional, once it is predicted to gain under 4 meV more in the first or 8 meV in the second, and that gain is counted. One that runs out of steps may have up to 50 meV left. The size correction (after Kumagai and Oba) uses a static permittivity of 12.3 to 13.3 by axis.", "Only its likeliest places were calculated, so a lower one may have been missed. Only the nearest neighbours are listed, so longer bonds may be left out.", "The remaining notes are on the crystal's structure and ground state.", "The gap in r²SCAN is typically 20 to 30% too narrow, by our tests."], "caution": "Some of these results are doubtful; see the notes after them.", "structure": {"cell": {"a": 10.694, "b": 13.287, "c": 6.451}, "sites": [["Y", "4a", 0, 0.0984, 0], ["Y", "8b", 0.185, 0.4002, 0.0875], ["Ga", "4a", 0, 0.2996, 0.6251], ["S", "4a", 0, 0.2832, 0.2758], ["S", "4a", 0, 0.459, 0.7691], ["S", "8b", 0.1626, 0.03, 0.2928], ["S", "8b", 0.1647, 0.2331, 0.8025]], "relaxed_in": "r²SCAN", "starting_structure": "a calculated one from the Materials Project"}, "values": {"host_band_gap_eV": 3.1, "stable_charges": [1, -1], "transition_levels": [{"charges": "+1/-1", "above_valence_band_eV": 1.84, "below_conduction_band_eV": 1.26}]}, "ground_state": {"method": "r²SCAN", "program": "our DFT code", "energy_above_hull_meV_per_atom": 0, "magnetic_order": "none"}, "notes_on_the_results": {"notes": ["VASP then ran HSE06 on three of the defect's structures and on the perfect cell, with the atoms held. Those are the states that were stable in r²SCAN or might become so, and the hybrid hasn't tested any other charge. The valence-band top is the perfect cell's highest level, moved by r²SCAN's step from its k-point to the true top, and the gap of 3.1 eV is HSE06's by our DFT code.", "As the Fermi level rises through the gap, the defect's charge goes from +1 to −1. (+1/−1) lies 1.84 eV above the valence-band top and 1.26 eV below the conduction-band bottom. It takes more than one electron at once (negative U), and there the charge 0 lies 1.02 eV higher.", "Counting from the valence-band top, the study from r²SCAN's energies, in the same gap, has (+1/−1) at 1.79 eV.", "At a charge of +1, it has 1 S at 1.36 Å. At a charge of −1, it has 2 Y at 2.08 to 2.15 Å.", "HSE06 often makes so wide a gap too narrow, by a few tenths of an eV or, in the widest, by over 2 eV, so levels may lie further from one edge or both than is given, and one just inside the true gap may be missed."]}, "run_times": {"this_property": ["Our DFT code, r²SCAN single point (20 atoms, 24 k-points): 18 s on 4 vCPUs (AMD EPYC).", "Our DFT code, HSE06 single point with band energies (20 atoms, 36 k-points, bands at 3 k-points): 2.4 min on 32 vCPUs (AMD EPYC).", "Our DFT code, r²SCAN single point with band energies (20 atoms, 54 k-points, bands at 4 k-points): 39 s on 4 vCPUs (AMD EPYC).", "Our DFT code, r²SCAN DFPT Γ-point phonons, permittivity and Born charges with their ground state (20 atoms, 48 k-points, further k-points of its own for the field's response): 91 s on 16 vCPUs (AMD EPYC).", "pydefect, finite-size charge corrections, 13 runs: 1 to 4 s each on 4 vCPUs (AMD EPYC), summing to 28 s.", "Its runs, timed or not, include those on the perfect crystal, and the semilocal search for the defect's structures."]}}